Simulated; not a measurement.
{"formula": "K2MgRuH6", "space_group": "P-3m1", "property": "effective masses", "method": {"name": "r²SCAN without spin–orbit coupling or phonons, as the bare bands' conductivity masses, averaged over each edge's carriers at 300 K", "program": "The DFT code and BoltzTraP2 26.3.1"}, "notes": ["A carrier's mass is the harmonic mean over directions.", "The distance to the next band is the least at one k-point, among the states within 0.1 eV of the edge.", "The remaining notes are on the crystal's structure and ground state.", "The gap in r²SCAN is typically 20 to 30% too narrow, by our tests."], "caution": "Some of these results are doubtful; see the notes after them.", "structure": {"cell": {"a": 5.884, "c": 4.953}, "sites": [["K", "2d", "1/3", "2/3", 0.3151], ["Mg", "1a", 0, 0, 0], ["Ru", "1b", 0, 0, 0.5], ["H", "6i", 0.1385, 0.8615, 0.7014]], "relaxed_in": "r²SCAN", "starting_structure": "a calculated one from the Alexandria database"}, "values": {"electron_mass_mₑ": 0.96, "electron_masses_by_direction_mₑ": {"in the ab plane": 1.1, "along c": 0.77}, "electron_density_of_states_mass_mₑ": 2.2, "effective_density_of_conduction_states_at_300_K_per_cm3": 8.2e+19, "conduction_bottom_at": "L", "distance_to_the_next_conduction_band_eV": 0.41, "hole_mass_mₑ": 32, "hole_masses_by_direction_mₑ": {"in the ab plane": 27, "along c": 48}, "hole_density_of_states_mass_mₑ": 41, "effective_density_of_valence_states_at_300_K_per_cm3": 6.5e+21, "valence_top_at": "M", "distance_to_the_next_valence_band_eV": 0.0}, "ground_state": {"method": "r²SCAN", "program": "dft", "energy_above_hull_meV_per_atom": 0, "magnetic_order": "none"}, "notes_on_the_results": {"on_the_method": {"known_error": "We have no test on bands as narrow as its holes', whose masses depend strongly on the functional, and whose real carriers often hop as small polarons."}}, "run_times": {"this_property": ["r²SCAN single point with band energies, 4 runs (10 atoms, 80 k-points): from 3 s (bands at 1 k-point) to 8 s (bands at 145 k-points) on 4 vCPUs (AMD EPYC), summing to 22 s.", "r²SCAN single point with band energies, 2 runs (10 atoms, 80 k-points, bands at 320 k-points): 7 to 9 s each on 16 vCPUs (AMD EPYC).", "BoltzTraP2, band interpolation and Boltzmann transport (10 atoms, 4 bands, 276 irreducible k-points): 7 s on 4 vCPUs (AMD EPYC).", "Together these used 6.2 vCPU-minutes."]}}